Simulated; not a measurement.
{"formula": "K2CrH5", "space_group": "P4/mmm", "property": "relaxed structure and formation energy", "method": {"name": "r²SCAN", "program": "dft", "known_error": "On compounds other than oxides and halides in our tests, it missed measured formation enthalpies by 0.06 eV per atom and volumes by 1.6% on average. Its competing phases and elements may have used any of our builds. Put on one zero, their energies agreed within 0.13 meV per atom in nine of ten, but about one magnetic run in fifty ended in another state."}, "notes": ["A learned potential took the relaxation's first steps, and DFT finished it. No distortion of lower symmetry was looked for, except any that an order of spins or orbitals brings, so the crystal may be unstable against one.", "The hull is built from a list of measured and predicted phases of these elements, in the same method. Most of those were relaxed by a learned potential and then loosely by DFT, which in a few left the potential's cell as it was.", "In our tests the cohesive energies of 22 transition metals missed by 0.4 eV per atom on average, and a compound carries its elements' errors in proportion.", "The formation energy leaves out zero-point energy, which matters with so much hydrogen.", "A label such as H1 counts that element's sites, in the structure's order.", "The formation energy is relative to bcc K, antiferromagnetic bcc Cr and H₂ molecules.", "Our list of phases has no other structure of this formula, so none was compared.", "Its gap is called direct or indirect in the zone of the magnetic cell, which is twice as large as the crystal's primitive cell and folds its bands.", "r²SCAN can choose the wrong magnetic order, or give one to a crystal that really has none."], "caution": "Some of these results are doubtful; see the notes after them.", "values": {"formation_energy_eV_per_atom": -0.261, "energy_above_hull_meV_per_atom": 0, "cohesive_energy_eV_per_atom": 2.37, "band_gap_eV": 2.72, "gap_is_direct": false, "least_direct_gap_eV": 2.8, "density_g_per_cm3": 1.76, "volume_Å3_per_atom": 15.98, "magnetic_order": "antiferromagnetic", "kind_of_order_is_decided_in_this_method": true, "net_moment_μB_per_formula_unit": 0.0, "dimensions_of_bonding": 3, "is_polar": false, "nearest_neighbours_Å": {"Cr–H": 1.73, "K–H": 2.79}, "neighbours": {"K": "10 H (8 at 2.79 and 2 at 3.00 Å)", "Cr": "6 H (4 at 1.73 and 2 at 1.78 Å) [CrH₆ octahedron]", "H1": "2 Cr at 1.78 Å (180° apart) and 4 K at 3.00 Å", "H2": "1 Cr at 1.73 Å and 4 K at 2.79 Å"}, "shortest_distances_of_other_pairs_Å": {"K–Cr": 3.49, "K–K": 3.56, "Cr–Cr": 3.56}, "lowest_mixture_of_other_formulas": [{"formula": "K3CrH6", "space_group": "Fm-3m", "share_of_atoms": 0.75, "formation_energy_eV_per_atom": -0.296, "structure_is_from": "Alexandria"}, {"formula": "KCr2H6", "space_group": "P-4m2", "share_of_atoms": 0.225, "formation_energy_eV_per_atom": -0.147, "structure_is_from": "our own calculations"}, {"formula": "H2", "share_of_atoms": 0.025}], "energy_above_that_mixture_meV_per_atom": -6}, "structure": {"cell": {"a": 5.992, "c": 3.56}, "sites": [["K", "2e", 0, 0.5, 0.5], ["Cr", "1a", 0, 0, 0], ["H", "1b", 0, 0, 0.5], ["H", "4j", 0.2044, 0.2044, 0]], "relaxed_in": "r²SCAN", "before_relaxation": {"source": "a calculated one, made by putting other elements into a structure from the Materials Project or the Crystallography Open Database and relaxing it with the learned potential PET-OMat", "space_group": "P4/mmm", "cell": {"a": 5.969, "c": 3.585}, "sites": [["K", "2e", 0, 0.5, 0.5], ["Cr", "1a", 0, 0, 0], ["H", "1b", 0, 0, 0.5], ["H", "4j", 0.2058, 0.2058, 0]]}}, "notes_on_the_results": {"notes": ["Through its 6 H, Cr shares corners with 2 Cr (Cr–H–Cr 180°). That count leaves out K.", "The relaxed crystal is itself among the listed phases, one from Alexandria.", "Without a U, the gap in r²SCAN of a compound with moments on an open d shell can be several times too narrow."]}, "run_times": {"relaxation_and_ground_state": ["r²SCAN single point, 12 runs: from 5 s (8 atoms, 72 k-points, light settings) to 25 s (32 atoms, 18 k-points, spin-polarised, light settings) on 4 vCPUs (Intel Xeon), summing to 2.1 min.", "r²SCAN single point (16 atoms, 192 k-points, spin-polarised): 5 s on 16 vCPUs (AMD EPYC).", "r²SCAN relaxation (8 atoms, 72 k-points, spin-polarised, 5 steps): 18 s on 4 vCPUs (Intel Xeon).", "r²SCAN relaxation (16 atoms, 192 k-points, spin-polarised, 4 steps): 23 s on 16 vCPUs (Intel Xeon).", "r²SCAN single point with band energies, 2 runs (16 atoms, 192 k-points, spin-polarised): 6 s (bands at 36 k-points) and 28 s (bands at 6 k-points) on 16 vCPUs.", "Together these used 26 vCPU-minutes."]}}